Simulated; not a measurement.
{"formula": "LaRhCu", "space_group": "P-6m2", "property": "plasma frequency and Fermi velocity", "method": {"name": "r²SCAN", "program": "The DFT code and BoltzTraP2 26.3.1", "known_error": "In our tests on 28 metals, its plasma frequencies missed the measured ones by 13% in the median and were mostly too high, most of all in the magnets Fe and FeSn, at 1.7 and 2.6 times the measured."}, "notes": ["BoltzTraP2 interpolated the bands from 243 irreducible k-points. The sums over the Fermi surface are at 300 K, without spin–orbit coupling. The plasma frequency is Drude's, unscreened. All electrons are taken to have one mean free path λ, which isn't calculated. Correlations that make electrons heavier are left out."], "structure": {"cell": {"a": 4.276, "c": 3.97}, "sites": [["La", "1a", 0, 0, 0], ["Rh", "1d", "1/3", "2/3", 0.5], ["Cu", "1f", "2/3", "1/3", 0.5]], "relaxed_in": "r²SCAN", "starting_structure": "a calculated one from the Alexandria database"}, "values": {"plasma_frequency_eV": 3.73, "rms_fermi_velocity_1e5_m_per_s": 4.49, "resistivity_times_mean_free_path_1e-16_ohm_m2": 16.3, "lowest_plasma_frequency_eV": 3.14, "highest_plasma_frequency_eV": 3.99, "resistivity_times_mean_free_path_along_best_axis_1e-16_ohm_m2": 13.6, "resistivity_times_mean_free_path_along_worst_axis_1e-16_ohm_m2": 26.7}, "ground_state": {"method": "r²SCAN", "program": "dft", "energy_above_hull_meV_per_atom": 116, "magnetic_order": "none"}, "notes_on_the_results": {"notes": ["The plasma frequency is 3.99 eV in the ab plane and 3.14 along c, with a root mean square of 3.73. On their own k-mesh, these sums have 0.55 states per eV and atom at the Fermi level.", "The resistivity times λ is 13.6 × 10⁻¹⁶ Ω m² in the ab plane and 26.7 along c, with a harmonic mean of 16.3.", "The remaining notes are on the crystal's structure and ground state.", "Another structure of this formula, one from Alexandria in space group Imma, lies 55 meV per atom below the crystal."]}, "run_times": {"this_property": ["r²SCAN single point with band energies, 3 runs (3 atoms, 810 k-points): from 13 s (bands at 112 k-points) to 26 s (bands at 320 k-points) on 4 vCPUs (Intel Xeon), summing to 53 s.", "BoltzTraP2, band interpolation and Boltzmann transport, 2 runs (3 atoms, 3 bands): 4 s (112 irreducible k-points) and 4 s (243 irreducible k-points) on 4 vCPUs (AMD EPYC).", "Together these used 4.1 vCPU-minutes."]}}